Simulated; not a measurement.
{"formula": "Sr2SnO4", "space_group": "P4_2/ncm", "property": "surface energy and band edges", "of": {"face": "(0 0 1)", "termination": "2 O, with 2 Sr at 0.20 Å beneath it as cut"}, "method": {"name": "r²SCAN on a slab, with HSE06 for the band edges that are marked so", "program": "dft", "known_error": "In our tests on ten faces, ionisation energies were on average 0.4 eV off in HSE06 and 0.8 in r²SCAN, and up to 1.1 and 1.7 too low (MgO), and seven faces' affinities 0.3 and 0.4 eV off on average, and up to 0.9 and 1.2; the surface energy is untested."}, "notes": ["The band edges are the crystal's own, and leave out the face's states in the gap.", "The cut breaks 12.0 Sr–O (2.41 Å) bonds per nm², for the two new faces together.", "The slab is bare and stoichiometric. A learned potential (PET-OMat) chose its cut and starting positions, from which r²SCAN relaxed it, with its middle held. A reconstruction may have been missed.", "The values leave out spin–orbit coupling.", "The remaining notes are on the crystal's structure and ground state.", "The gap in r²SCAN is typically 20 to 30% too narrow, by our tests."], "structure": {"origin_choice": 2, "cell": {"a": 5.773, "c": 12.502}, "sites": [["Sr", "8i", 0.0116, 0.0116, 0.1468], ["Sn", "4c", 0, 0, 0.5], ["O", "4a", 0.75, 0.25, 0], ["O", "4e", 0.25, 0.25, 0.4753], ["O", "8i", 0.0364, 0.0364, 0.6628]], "relaxed_in": "r²SCAN", "starting_structure": "a calculated one from the Materials Project", "slab": {"atoms": 56, "thickness_A": 25.0, "surface_cell": {"a": 5.77, "b": 5.77, "gamma": 90.0}}}, "values": {"surface_energy_J_per_m2": 0.84, "ionisation_energy_eV": 4.61, "electron_affinity_eV": 0.99, "ionisation_energy_hse06_eV": 5.33, "electron_affinity_hse06_eV": 0.76, "gap_at_face_eV": 3.43, "filled_surface_states_above_valence_top_eV": 0.19, "tensile_surface_stress_averaged_over_directions_N_per_m": 0.9, "outer_atoms_move_out_from_slab_middle_A": {"O": -0.03}}, "ground_state": {"method": "r²SCAN", "program": "dft", "energy_above_hull_meV_per_atom": 0, "magnetic_order": "none"}, "notes_on_the_results": {"notes": ["The remaining notes are on the crystal's structure and ground state.", "The crystal's relaxation began in space group Pccn with 28 atoms in the primitive cell, and ended within 0.03 Å of the higher symmetry of space group P4_2/ncm."]}, "run_times": {"this_property": ["The learned potential PET-OMat, first guess at the structure, which DFT may not use (28 atoms): 16 s on 4 vCPUs (AMD EPYC).", "The learned potential PET-OMat, screening and relaxations of candidate slabs, 4 runs: from 2.4 min (at most 128 atoms, 1 face) to 13 min (at most 128 atoms, 11 faces) on 16 vCPUs (AMD EPYC), summing to 22 min.", "r²SCAN relaxation in a fixed cell, 6 runs (cell with vacuum): from 16 s (28 atoms, 9 k-points, 4 steps) to 2.1 min (140 atoms, 4 k-points, 6 steps) on 16 vCPUs (AMD EPYC), summing to 5.8 min.", "r²SCAN single point, 6 runs: from 19 s (28 atoms, 9 k-points, cell with vacuum) to 53 s (56 atoms, 3 k-points, cell with vacuum) on 4 vCPUs (AMD EPYC), summing to 3.2 min.", "r²SCAN single point, 7 runs (cell with vacuum): from 27 s (56 atoms, 8 k-points) to 2.5 min (140 atoms, 6 k-points) on 16 vCPUs (AMD EPYC), summing to 8.1 min.", "r²SCAN single point with band energies, 3 runs (cell with vacuum): from 65 s (56 atoms, 16 k-points, bands at 28 k-points) to 5.8 min (140 atoms, 6 k-points, bands at 14 k-points) on 16 vCPUs (AMD EPYC), summing to 9.9 min.", "r²SCAN single point with band energies (28 atoms, 18 k-points, bands at 1 k-point): 17 s on 4 vCPUs (AMD EPYC).", "HSE06 single point with band energies (28 atoms, 18 k-points, bands at 1 k-point): 33 s on 16 vCPUs (AMD EPYC).", "HSE06 single point, 3 runs (cell with vacuum): from 3.5 min (28 atoms, 9 k-points) to 24 min (84 atoms, 2 k-points) on 16 vCPUs (AMD EPYC), summing to 36 min.", "Together these used 22 vCPU-hours.", "These runs were for 3 cuts of its faces together."]}}